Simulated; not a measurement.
{"formula": "Y2Zr8O19", "space_group": "P-4m2", "property": "lattice thermal conductivity", "of": {"temperature_K": 300}, "method": {"name": "harmonic phonons by finite displacements in r²SCAN", "program": "Our DFT code for the forces and phonopy 4.13 for the interpolation, with our own scripts for the force constants and sums", "known_error": "In our tests of r²SCAN, 11 of 136 crystals with a measured structure had an imaginary mode, and in 7 crystals whose lowest mode was at 20i to 73i cm⁻¹, VASP's lay within 9 cm⁻¹ of it."}, "notes": ["The remaining notes are on the crystal's structure and ground state.", "The gap in r²SCAN is typically 20 to 30% too narrow, by our tests."], "caution": "Some of these results are doubtful; see the notes after them.", "values": {"conductivity_W_per_m_K": null}, "structure": {"cell": {"a": 3.623, "c": 26.03}, "sites": [["Y", "2g", 0, 0.5, 0.4415], ["Zr", "2g", 0, 0.5, 0.0488], ["Zr", "2g", 0, 0.5, 0.2454], ["Zr", "2g", 0, 0.5, 0.6555], ["Zr", "2g", 0, 0.5, 0.8532], ["O", "1a", 0, 0, 0], ["O", "1b", 0.5, 0.5, 0], ["O", "1c", 0.5, 0.5, 0.5], ["O", "2e", 0, 0, 0.1017], ["O", "2e", 0, 0, 0.2028], ["O", "2e", 0, 0, 0.3031], ["O", "2e", 0, 0, 0.4022], ["O", "2f", 0.5, 0.5, 0.0942], ["O", "2f", 0.5, 0.5, 0.1898], ["O", "2f", 0.5, 0.5, 0.287], ["O", "2f", 0.5, 0.5, 0.3855]], "relaxed_in": "r²SCAN", "starting_structure": "a calculated one from the Alexandria database"}, "ground_state": {"method": "r²SCAN", "program": "our DFT code", "energy_above_hull_meV_per_atom": 103, "magnetic_order": "none"}, "notes_on_the_results": {"notes": ["No conductivity was calculated, since the Boltzmann equation needs every phonon to be real.", "There are imaginary modes at 4 of the 6 wavevectors that were calculated. The lowest calculated mode is 200i cm⁻¹ at A. It has 100% of its kinetic energy on O, and moves the atoms mostly perpendicular to c. O moves furthest. So the crystal would distort at 0 K, unless zero-point motion prevents it. Heat can make such a structure stable, which harmonic phonons can't show."]}, "run_times": {"this_property": ["Our DFT code, r²SCAN single point (29 atoms, 128 k-points): 49 s on 4 vCPUs (AMD EPYC).", "Our DFT code, r²SCAN single point, 129 runs: from 19 s (29 atoms, 128 k-points) to 87 s (58 atoms, 64 k-points) on 16 vCPUs (AMD EPYC), summing to 99 min.", "Our DFT code, r²SCAN DFPT permittivity and Born charges with their ground state (29 atoms, 64 k-points, further k-points of its own for the field's response): 30 s on 16 vCPUs (AMD EPYC).", "phonopy, phonon spectrum and thermal properties from given force constants (29 atoms): 9 s on 4 vCPUs (Intel Xeon).", "phonopy, phonon density of states from given force constants (29 atoms): 2 s on 4 vCPUs (Intel Xeon).", "Together these used 27 vCPU-hours."]}}